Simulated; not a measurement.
{"material": "amorphous Hf₅₅Zr₄₅ oxide", "family": "optical oxide films and glasses", "design": {"base": "Zr", "second": "Hf", "second_percent": 55, "third": null, "third_percent": 0, "fourth": null, "fourth_percent": 0}, "nominal_atomic_percent": {"Hf": 18.33, "O": 66.67, "Zr": 15.0}, "method": "One cell of this glass, which learned potentials quenched from the melt and DFT then relaxed. One cell's values scatter about the glass's. Springs kept the hot anions from pairing. So fast a quench leaves more disorder than a real glass has, and the composition may really crystallise or unmix. VASP then calculated the cells in r²SCAN+rVV10 at one k-point, without spin. A cell counts as relaxed if no force is over 0.15 eV/Å. A learned potential proposes how the ions follow a strain or a field, and directions in which it slides are pinned. That can leave one cell's modulus a fifth too high. The moduli are Voigt's averages, an upper bound. Neighbours are counted within 1.32 times the cation's usual distance to its three nearest anions, and their means are over the cations. The mean bond length averages each kind of bond's median. The formation energy is from the elements' crystals and molecules, whose runs had their own cutoff and k-meshes, with no correction. The electrons' responses are plain r²SCAN's. The spectrum is of independent electrons on a finer mesh, with the empty bands raised by HSE06's shift. Tauc's line is fitted where α is 30,000 to 200,000 per cm, and no gap is given where it ends well below the cells' lowest transitions. The index is at 633 nm, from ε∞ in a finite field, with that spectrum's dispersion.", "check_against_measurements": {"summary": "Against measurements on dense films and bulk glasses of oxides and oxynitrides, this method's mean error, and its root-mean-square error in a change, were: density 1% low and 5% (45 cases); Young's modulus 18% low and 21% (29 cases); index 1% high and 3% (34 cases); dielectric constant κ 3% low and 37% (76 cases); Tauc gap 13% low and 23% (31 cases, and 1 with no value). Over amorphous materials of all sorts, they were 1% high and 2% for 50 bond lengths, and 1% high and 13% for 53 coordination numbers. No formation energy or thermal conductivity was compared.", "properties": {"density": {"bar": "met", "least_change_taken_as_resolved": "12%"}, "Young's modulus": {"bar": "missed, with an error in a change of 21% (23% among films), against a bar of 11% and 64% for predicting no change", "least_change_taken_as_resolved": "26%"}, "refractive index": {"bar": "missed, with an error in a change of 4.1% among films, against a bar of 3.5% and 19% for predicting no change", "least_change_taken_as_resolved": "7%"}, "dielectric constant κ": {"bar": "missed, with an error in a change of 37% (45% among films), against a bar of 15% and 90% for predicting no change", "least_change_taken_as_resolved": "57%"}, "Tauc gap": {"bar": "missed, with an error in a change of 23%, against a bar of 9% and 39% for predicting no change", "least_change_taken_as_resolved": "26%"}, "mean bond length": {"bar": "missed, with an error in a change of 2.7% among films, against a bar of 2% and 22% for predicting no change", "least_change_taken_as_resolved": "4%"}, "mean coordination number": {"bar": "missed, with an error in a change of 13% (15% among films), against a bar of 10% and 69% for predicting no change", "least_change_taken_as_resolved": "17%"}}}, "known_limit": "In the comparison with measurements, five of nine films with much La or Zr had a calculated κ of 1.6 to 1.8 times the measured one, though two of LaLuO₃ had a third too little. So a rise in κ that comes from adding either may not be real.", "atoms_in_the_cell": {"Hf": 19, "O": 68, "Zr": 15}, "density_g_per_cm3": 7.718, "mean_coordination": 6.471, "mean_bond_length_angstrom": 2.12, "formation_energy_ev_per_atom": -3.713, "failures": ["It gave no elastic constants. They came out unstable, which this method's noise can cause."], "structure_from_the_learned_potential": {"cubic_cell_side_angstrom": 10.811, "positions_angstrom": {"Hf": [[0.89, 7.008, 7.397], [8.183, 0.653, 8.927], [0.731, 4.872, 1.055], [7.131, 9.19, 1.035], [5.376, 1.596, 10.465], [5.983, 8.718, 4.221], [0.83, 9.258, 5.24], [7.145, 5.926, 3.76], [3.007, 5.31, 9.394], [1.127, 3.833, 6.333], [2.277, 0.423, 8.298], [4.075, 9.554, 10.547], [10.321, 7.983, 2.424], [3.356, 1.57, 5.257], [8.37, 3.594, 0.751], [4.18, 8.008, 7.319], [10.224, 5.647, 4.265], [1.368, 7.994, 10.53], [0.039, 2.794, 9.192]], "O": [[5.537, 1.76, 5.732], [6.95, 4.715, 1.981], [6.17, 7.462, 7.58], [6.427, 4.3, 6.822], [1.246, 0.818, 2.218], [1.341, 8.803, 3.194], [10.207, 3.179, 7.238], [5.406, 8.117, 0.229], [4.998, 5.41, 9.87], [7.866, 7.444, 0.182], [8.94, 9.496, 2.318], [6.815, 2.304, 0.961], [0.055, 5.675, 6.192], [10.098, 0.837, 8.44], [6.531, 10.13, 2.757], [2.232, 8.102, 6.358], [0.996, 6.137, 2.699], [10.028, 10.489, 4.833], [3.156, 3.491, 5.911], [1.619, 5.058, 7.956], [9.433, 1.327, 2.195], [2.201, 6.119, 0.247], [1.128, 1.905, 5.238], [7.049, 1.944, 3.618], [8.423, 4.725, 4.811], [6.304, 1.493, 8.717], [4.255, 5.818, 7.449], [1.812, 3.721, 10.303], [4.077, 8.613, 3.384], [10.538, 7.651, 4.45], [9.294, 2.084, 4.696], [7.55, 9.842, 7.895], [4.959, 9.273, 5.939], [3.535, 1.312, 9.719], [8.389, 6.473, 8.073], [4.011, 1.823, 3.374], [1.58, 2.269, 7.921], [6.582, 7.519, 2.472], [4.49, 9.518, 8.547], [3.68, 0.248, 1.139], [2.497, 10.588, 4.652], [10.785, 7.381, 9.125], [9.042, 2.161, 10.251], [7.164, 10.212, 5.253], [7.511, 4.968, 10.195], [10.552, 6.804, 0.699], [2.957, 5.921, 4.585], [3.756, 0.611, 6.997], [2.1, 9.717, 9.676], [10.103, 4.504, 10.306], [7.7, 7.646, 5.024], [2.867, 8.501, 1.089], [4.405, 5.812, 1.953], [0.995, 10.565, 6.855], [0.814, 1.334, 10.48], [8.972, 6.472, 2.858], [10.23, 8.376, 6.794], [5.826, 4.154, 4.247], [1.618, 3.35, 2.076], [0.238, 9.265, 0.831], [0.564, 4.051, 4.375], [5.922, 10.546, 10.805], [5.483, 6.676, 4.783], [2.665, 7.294, 8.86], [8.529, 10.302, 10.611], [9.89, 3.934, 2.078], [4.347, 2.946, 0.873], [8.045, 1.441, 6.842]], "Zr": [[2.473, 1.996, 0.808], [3.011, 6.881, 2.851], [0.147, 2.358, 3.301], [5.889, 0.152, 6.858], [8.273, 0.229, 3.693], [4.456, 5.065, 5.538], [10.265, 1.143, 6.387], [5.975, 6.214, 0.768], [5.564, 2.912, 2.615], [10.207, 0.237, 0.713], [7.404, 2.909, 5.468], [2.793, 10.124, 2.738], [9.168, 6.388, 9.969], [8.198, 8.179, 6.861], [6.398, 5.598, 8.265]]}}, "structure_relaxed_by_dft": {"cubic_cell_side_angstrom": 10.796, "positions_angstrom": {"Hf": [[0.884, 7.0, 7.385], [8.176, 0.662, 8.901], [0.733, 4.867, 1.056], [7.123, 9.182, 1.029], [5.359, 1.589, 10.452], [5.966, 8.704, 4.215], [0.832, 9.252, 5.228], [7.132, 5.92, 3.754], [3.011, 5.297, 9.38], [1.135, 3.84, 6.32], [2.25, 0.43, 8.298], [4.077, 9.526, 10.522], [10.295, 7.976, 2.417], [3.357, 1.558, 5.254], [8.357, 3.584, 0.762], [4.167, 7.991, 7.296], [10.206, 5.646, 4.262], [1.373, 7.979, 10.512], [0.037, 2.801, 9.18]], "O": [[5.529, 1.739, 5.722], [6.953, 4.699, 1.978], [6.162, 7.451, 7.542], [6.416, 4.287, 6.811], [1.242, 0.815, 2.213], [1.342, 8.781, 3.185], [10.188, 3.191, 7.238], [5.403, 8.094, 0.221], [4.995, 5.392, 9.865], [7.862, 7.436, 0.194], [8.928, 9.5, 2.309], [6.799, 2.298, 0.955], [0.056, 5.667, 6.184], [10.099, 0.826, 8.431], [6.518, 10.117, 2.755], [2.229, 8.084, 6.343], [0.984, 6.134, 2.701], [10.026, 10.488, 4.812], [3.156, 3.479, 5.899], [1.619, 5.053, 7.946], [9.412, 1.342, 2.184], [2.194, 6.105, 0.241], [1.137, 1.905, 5.223], [7.038, 1.939, 3.611], [8.408, 4.721, 4.806], [6.284, 1.48, 8.707], [4.251, 5.803, 7.456], [1.808, 3.71, 10.281], [4.068, 8.603, 3.38], [10.511, 7.654, 4.44], [9.281, 2.088, 4.692], [7.528, 9.829, 7.898], [4.929, 9.267, 5.918], [3.525, 1.307, 9.701], [8.373, 6.479, 8.065], [4.007, 1.8, 3.363], [1.565, 2.274, 7.889], [6.568, 7.509, 2.471], [4.507, 9.497, 8.521], [3.684, 0.245, 1.121], [2.493, 10.57, 4.644], [10.77, 7.377, 9.115], [9.031, 2.161, 10.228], [7.176, 10.162, 5.263], [7.508, 4.958, 10.188], [10.54, 6.791, 0.701], [2.938, 5.905, 4.603], [3.735, 0.613, 7.001], [2.106, 9.695, 9.654], [10.089, 4.496, 10.301], [7.68, 7.618, 5.006], [2.868, 8.486, 1.084], [4.406, 5.806, 1.971], [0.991, 10.553, 6.84], [0.822, 1.322, 10.444], [8.952, 6.468, 2.852], [10.217, 8.364, 6.782], [5.818, 4.153, 4.24], [1.614, 3.35, 2.077], [0.242, 9.251, 0.822], [0.562, 4.05, 4.367], [5.914, 10.522, 10.786], [5.457, 6.671, 4.785], [2.673, 7.286, 8.85], [8.516, 10.29, 10.593], [9.876, 3.942, 2.084], [4.33, 2.947, 0.871], [8.045, 1.441, 6.844]], "Zr": [[2.467, 1.997, 0.804], [2.996, 6.874, 2.873], [0.147, 2.358, 3.305], [5.861, 0.132, 6.866], [8.26, 0.231, 3.694], [4.457, 5.046, 5.543], [10.263, 1.153, 6.382], [5.974, 6.198, 0.771], [5.554, 2.91, 2.609], [10.192, 0.238, 0.71], [7.396, 2.906, 5.467], [2.785, 10.118, 2.724], [9.163, 6.382, 9.959], [8.176, 8.189, 6.836], [6.404, 5.59, 8.255]]}}, "run_times": ["melt and quench on the learned potential PET-MAD-S 1.6, 6 runs (99 to 102 atoms): 3,356 to 3,917 s each on 4 vCPUs (Intel Xeon).", "r²SCAN+rVV10 relaxation in VASP, 6 runs (99 to 102 atoms): 248 to 521 s each on 16 vCPUs (AMD EPYC, Intel Xeon).", "r²SCAN response to a field in VASP, 4 runs (99 to 102 atoms): 916 to 1,158 s each on 16 vCPUs (Intel Xeon).", "r²SCAN+rVV10 force constants in VASP, 4 runs (99 to 102 atoms): 535 to 755 s each on 16 vCPUs (AMD EPYC, Intel Xeon).", "r²SCAN+rVV10 elastic constants in VASP, 5 runs (99 to 102 atoms): 975 to 1,605 s each on 16 vCPUs (AMD EPYC, Intel Xeon).", "HSE06 levels in VASP, 4 runs (99 to 102 atoms): 173 to 360 s each on 16 vCPUs (AMD EPYC, Intel Xeon).", "r²SCAN optical spectrum in VASP, 4 runs (99 to 102 atoms): 589 to 939 s each on 16 vCPUs (AMD EPYC, Intel Xeon).", "r²SCAN+rVV10 elastic constants in VASP, with no result: 1,509 s on 16 vCPUs (AMD EPYC)."]}